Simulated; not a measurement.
{"formula": "CrMnFe", "space_group": "P-3m1", "property": "electric field gradients and quadrupole couplings", "method": {"name": "r²SCAN", "program": "dft", "known_error": "In our tests on 74 crystals, none a known magnet or with a U, 83 quadrupole couplings lay typically 10% from the measured ones, but small ones can be far off, and in four salts with nearly degenerate d orbitals Fe's Mössbauer splittings were mostly 1.6 to 3 times too large."}, "notes": ["The gradients are for atoms at rest. Vzz is the tensor's principal value of largest size. A coupling is the size of eQVzz/h, for the isotope's tabulated quadrupole moment Q (Stone, IAEA, INDC(NDS)-0833, 2021).", "The gradients are those of the magnetic state, whose order, uneven filling of the orbitals or slight distortion can give a site a gradient or an asymmetry that the structure's symmetry forbids. Where it makes a site's atoms differ, the largest is given. An NQR line leaves out the hyperfine field of that order, which would split it.", "The remaining notes are on the crystal's structure and ground state.", "r²SCAN puts the magnetic metals Cr, Fe and Co too low in energy beside many of their compounds, so one that has been made can seem unstable, most of all where that element is among its competing phases.", "r²SCAN can give a metal moments that are too large, or that the real one lacks, and can choose the wrong order.", "r²SCAN's large moments on Mn made several metals' volumes over 5% too large in our tests."], "caution": "Some of these results are doubtful; see the notes after them.", "values": {"sites": {"Cr": {"Vzz_1e21_V_per_m2": -1.21, "asymmetry": 0.0, "isotope": "53Cr", "quadrupole_coupling_size_MHz": 4.38, "highest_NQR_line_MHz": 2.19}, "Mn": {"Vzz_1e21_V_per_m2": -1.27, "asymmetry": 0.0, "Vzz_axis": "along c (towards a neighbouring Mn)", "isotope": "55Mn", "quadrupole_coupling_size_MHz": 10.1, "highest_NQR_line_MHz": 3.04}, "Fe": {"Vzz_1e21_V_per_m2": 2.69, "asymmetry": 0.0}}}, "structure": {"cell": {"a": 4.085, "c": 5.233}, "sites": [["Cr", "2d", "1/3", "2/3", 0.0854], ["Mn", "2c", 0, 0, 0.2476], ["Fe", "2d", "1/3", "2/3", 0.5698]], "relaxed_in": "r²SCAN", "starting_structure": "a calculated one from the Alexandria database"}, "ground_state": {"method": "r²SCAN", "program": "dft", "energy_above_hull_meV_per_atom": 104, "magnetic_order": "antiferromagnetic"}, "notes_on_the_results": {"notes": ["By Löwdin's projections, Mn's d orbitals hold 5.72 electrons, and dxy + dx²−y² − (dxz + dyz)/2 − dz² is −0.02, with z along the axis of Vzz. These counts move charge from anions to cations, so they compare only between sites with like neighbours, and to about 0.03 electron. A positive imbalance makes Vzz more positive, but uneven p orbitals, which aren't counted, often outweigh it.", "At Cr and Fe, a coarser mesh of k-points may change the gradient by up to a quarter, or by 0.04 × 10²¹ V/m² where it is small."]}, "run_times": {"this_property": ["r²SCAN single point with electric field gradients, 2 runs (12 atoms, spin-polarised): 49 s (576 k-points) and 64 s (1,458 k-points) on 16 vCPUs (Intel Xeon).", "r²SCAN single point (12 atoms, 576 k-points, spin-polarised): 27 s on 16 vCPUs (Intel Xeon).", "Together these used 37 vCPU-minutes."]}}